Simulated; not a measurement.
{"formula": "C14H16N6NiO4S2", "space_group": "P-1", "property": "magnetic ground state among collinear orders", "method": {"name": "r²SCAN+rVV10", "program": "dft", "known_error": "On insulators without a U in our tests, it told rightly whether a magnet has a net moment or is an antiferromagnet in 124 of 135, missed measured ordered moments by 0.4 μB on average, and gave an order to 9 of 22 that really have none. Its competing phases and elements may have used any of our builds. Put on one zero, their energies agreed within 0.13 meV per atom in nine of ten, but about one magnetic run in fifty ended in another state."}, "notes": ["The moments are spins alone, and a site's is that within a sphere whose radius is about 0.4 of its atom's shortest bond.", "A label such as N1 counts that element's sites, in the structure's order.", "Without a U, the gap in r²SCAN+rVV10 of a compound with moments on an open d shell can be several times too narrow."], "caution": "Some of these results are doubtful; see the notes after them.", "structure": {"cell": {"a": 7.439, "b": 7.864, "c": 8.833, "alpha": 73.93, "beta": 70.65, "gamma": 66.05}, "sites": [["Ni", "1a", 0, 0, 0], ["C", "2i", 0.0041, 0.2522, 0.3757], ["C", "2i", 0.0454, 0.1784, 0.2369], ["C", "2i", 0.1533, 0.3156, 0.4021], ["C", "2i", 0.1753, 0.7444, 0.5059], ["C", "2i", 0.2552, 0.8785, 0.676], ["C", "2i", 0.3084, 0.8082, 0.5332], ["C", "2i", 0.4268, 0.7692, 0.0693], ["O", "2i", 0.044, 0.2477, 0.8635], ["O", "2i", 0.168, 0.3039, 0.5406], ["N", "2i", 0.0803, 0.8873, 0.7882], ["N", "2i", 0.274, 0.3795, 0.269], ["N", "2i", 0.2907, 0.8838, 0.0185], ["H", "2i", 0.0678, 0.2599, 0.7453], ["H", "2i", 0.187, 0.165, 0.1444], ["H", "2i", 0.1616, 0.2655, 0.874], ["H", "2i", 0.2092, 0.6918, 0.3948], ["H", "2i", 0.248, 0.4123, 0.157], ["H", "2i", 0.354, 0.9299, 0.7033], ["H", "2i", 0.3804, 0.4219, 0.2796], ["H", "2i", 0.4526, 0.8019, 0.4463], ["S", "2i", 0.3854, 0.3941, 0.8605]], "relaxed_in": "r²SCAN+rVV10", "starting_structure": "a measured one from the Crystallography Open Database"}, "values": {"magnetic_order": "ferromagnetic", "kind_of_order_is_decided_in_this_method": false, "net_moment_μB_per_formula_unit": 2.0, "magnetisation_T": 0.053, "site_moments_μB": {"Ni": 1.65, "N1": 0.04}}, "ground_state": {"method": "r²SCAN+rVV10", "program": "dft", "energy_above_hull_meV_per_atom": 182}, "notes_on_the_results": {"notes": ["Its volume ends 8% smaller than in the measured structure from which it began. The calculation leaves out thermal and zero-point expansion.", "The magnetic order is undecided, since the lowest states are too close to rank with confidence. One of them has opposed spins and no net moment, and the values are for another. The spins lie 7.4 Å or more apart and hardly couple, so they would be paramagnetic at all but the lowest temperatures.", "This is the lowest state found from nine collinear starts. With the full k-points, and relaxed only where that promised a gain, the best other state, in which the share of Ni–Ni pairs that are opposed is none at 7.44 Å, none at 7.86 Å and all at 8.83 Å, lies within 0.1 meV per Ni of it.", "Removing the spin costs 1.9 eV with no atom moved, so that wasn't relaxed."]}}